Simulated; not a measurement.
{"formula": "MgZn3Se4", "space_group": "P-43m", "property": "point defect", "of": {"defect": "Mg on Zn's site"}, "method": {"name": "HSE06 supercell at one k-point, with the atoms relaxed from where r²SCAN left them after a search in PBEsol, and corrected for its size, with r²SCAN's changes of energy in a larger supercell of 96 atoms", "program": "VASP 6.6.1, with our DFT code for the band gap and the permittivities, and pydefect 0.10.1 for the correction", "known_error": "This sort of defect wasn't checked systematically, but donors' levels deeper than 0.1 eV were 0.3 eV from measured ones on average, and anion vacancies' 0.5 eV; those tests had no larger supercell and no relaxation in the hybrid."}, "notes": ["An electron that might trap itself beside it wasn't sought. Only the nearest neighbours are listed, so longer bonds may be left out.", "The remaining notes are on the crystal's structure and ground state.", "The gap in r²SCAN is typically 20 to 30% too narrow, by our tests."], "caution": "Some of these results are doubtful; see the notes after them.", "values": {"host_band_gap_eV": 2.63, "stable_charges": [0], "transition_levels": []}, "structure": {"cell": {"a": 5.738}, "sites": [["Mg", "1a", 0, 0, 0], ["Zn", "3c", 0, 0.5, 0.5], ["Se", "4e", 0.2562, 0.2562, 0.2562]], "relaxed_in": "r²SCAN", "starting_structure": "an ordered model of a disordered alloy, made by putting other elements into a structure from the Materials Project or the Crystallography Open Database and relaxing it with the learned potential PET-OMat"}, "ground_state": {"method": "r²SCAN", "program": "our DFT code", "energy_above_hull_meV_per_atom": 14, "magnetic_order": "none"}, "notes_on_the_results": {"notes": ["Charges from +2 to −2 were calculated, in a supercell of 48 atoms whose images lie 9.9 Å apart. There, at one mean-value k-point, away from Γ, VASP relaxed 16 defect structures with PBEsol, and then, with r²SCAN, the best at each charge that the defect held. A relaxation stops, often at its first step in the second functional, once it is predicted to gain under 4 meV more in the first or 8 meV in the second, and that gain is counted. One that runs out of steps may have up to 50 meV left. The size correction (after Kumagai and Oba) uses a static permittivity of 8.8.", "VASP then relaxed the perfect cell and four of the defect's structures in HSE06, on the same lattice. The perfect cell's atoms moved by up to 0.01 Å, which gained 0.00 eV, and the defect's structures were given the same moves beforehand. The valence-band top is the perfect cell's highest level, moved by r²SCAN's step from its k-point to the true top, and the gap of 2.6 eV is HSE06's by our DFT code.", "With r²SCAN, VASP also relaxed the states that are stable or nearly so in a larger supercell, of 96 atoms whose images lie 14.1 Å apart, and corrected them likewise. That changed their energies by −0.01 eV at 0. HSE06 wasn't run in that cell, and its energies at those charges are given the same changes.", "The defect is neutral at every Fermi level, with no level found in the gap. No positive state was found to be stable in the gap (though the crossing (+2/0) lies only 0.44 eV inside the valence band). No negative state was found to be stable in the gap.", "Counting from the valence-band top, the study from r²SCAN's energies, in the same gap, has no level in the gap.", "At a charge of 0, it has 4 Se at 2.54 Å, where Zn had 4 Se at 2.47 Å.", "The defect's own relaxation in HSE06 gained 0.01 eV at +2, 0.00 eV at 0, 0.01 eV at −1 and 0.01 eV at −2.", "HSE06 often makes so wide a gap too narrow, by a few tenths of an eV or, in the widest, by over 2 eV, so levels may lie further from one edge or both than is given, and one just inside the true gap may be missed.", "Another form of this crystal is 2 meV per atom lower, so this one may be unstable to a distortion that this supercell can't hold."]}, "run_times": {"this_property": ["Our DFT code, r²SCAN single point (8 atoms, 54 k-points): 3 s on 4 vCPUs (AMD EPYC 9R45).", "Our DFT code, HSE06 single point (8 atoms, 54 k-points): 18 s on 16 vCPUs (AMD EPYC).", "Our DFT code, r²SCAN single point with band energies (8 atoms, 5×5×5 k-mesh, bands at 4 k-points): 8 s on 4 vCPUs (AMD EPYC).", "Our DFT code, r²SCAN DFPT Γ-point phonons, permittivity and Born charges with their ground state (8 atoms, 5×5×5 k-mesh, further k-points of its own for the field's response): 76 s on 4 vCPUs (Intel Xeon 6975P-C).", "pydefect, finite-size charge corrections, 23 runs: 2 to 4 s each on 4 vCPUs, summing to 48 s.", "Its runs, timed or not, include those on the perfect crystal, and the semilocal search for the defect's structures."]}}